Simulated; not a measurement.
{"formula": "KNaSeO3", "space_group": "P-3m1", "property": "band gap", "method": {"name": "HSE06, without phonons or spin–orbit coupling, but for the values that name the coupling", "program": "dft", "known_error": "In our tests on crystals other than halides to which it gave 4 to 6 eV, HSE06 missed 14 measured band gaps by 0.4 eV on average, nearly always too narrow, and 28 edges of absorption by as much, either way."}, "notes": ["HSE06's band edges were sought on its k-mesh, at points where the ground state's bands lie at or near their edges, and where its own levels pointed to a narrower gap. So a place that symmetry doesn't fix is usually taken from those bands, and is only rough.", "Coordinates of k are in the reciprocal axes of the conventional cell."], "structure": {"cell": {"a": 5.775, "c": 6.527}, "sites": [["K", "2d", "1/3", "2/3", 0.1446], ["Na", "1a", 0, 0, 0], ["Na", "1b", 0, 0, 0.5], ["Se", "2d", "1/3", "2/3", 0.6506], ["O", "6i", 0.18, 0.82, 0.7614]], "relaxed_in": "r²SCAN", "starting_structure": "a calculated one, made by putting other elements into a structure from the Materials Project or the Crystallography Open Database and relaxing it with the learned potential PET-OMat"}, "values": {"band_gap_eV": 5.66, "gap_type": "indirect", "valence_top_at": "near k = (0.08, 0.08, 0.5)", "conduction_bottom_at": "K", "least_direct_gap_eV": 5.86, "least_direct_gap_at": "K", "band_gap_with_spin_orbit_eV": 5.66}, "ground_state": {"method": "r²SCAN", "program": "dft", "energy_above_hull_meV_per_atom": 0, "band_gap_eV": 4.7, "magnetic_order": "none"}, "notes_on_the_results": {"notes": ["Spin–orbit coupling doesn't change the gap in r²SCAN on this structure, and so is taken not to change HSE06's."]}, "run_times": {"this_property": ["HSE06 single point with band energies (12 atoms, 36 k-points, bands at 6 k-points): 15 s on 16 vCPUs (Intel Xeon).", "r²SCAN+SOC single point with band energies (12 atoms, 4×4×4 k-mesh, with a search for the band edges over many further k-points): 6 s on 16 vCPUs (Intel Xeon).", "Together these used 5.6 vCPU-minutes.", "Of these, the runs added for a study of the band edges with spin–orbit coupling (methods run: r²SCAN+SOC) used 96 vCPU-seconds.", "A calculation may also rest on runs that weren't added for it."]}}